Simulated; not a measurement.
{"formula": "Th3SnN3", "space_group": "C2/m", "property": "Bader charges", "method": {"name": "r²SCAN, with Bader's analysis of the density", "program": "our DFT code", "known_error": "In our tests on over 100 crystals, our DFT code's and VASP's mean charges of an element differed by 0.01 e in the median, and by about 0.3 e at most, in perchlorates, where our DFT code's match a calculation with all the electrons."}, "notes": ["Sites are numbered by element in the order of the structure's list, and are given only where an element's atoms differ by 0.05 e or more.", "A Bader charge is not an oxidation state: in a salt it's usually smaller, and in an alloy it also counts how the atoms share the space.", "Our own script averages the atoms' charges, and gives any maximum of the density on a bond between two like atoms of a non-metal or metalloid to those atoms.", "Electrons between the atoms, as in an electride, count as an atom's unless the density has a maximum there.", "The values leave out spin–orbit coupling."], "caution": "The crystal's structure or ground state is in some doubt; see the notes after the results.", "values": {"mean_charges_e": {"Th": 2.26, "Sn": -1.41, "N": -1.79}, "charges_of_unlike_sites_e": {"N1": -1.8, "N2": -1.74, "N3": -1.83}, "mean_basin_volumes_Å3": {"Th": 21.7, "Sn": 39.9, "N": 16.3}}, "structure": {"cell": {"a": 14.355, "b": 3.982, "c": 12.495, "beta": 120.45}, "sites": [["Th", "4i", 0.1254, 0, 0.4362], ["Th", "4i", 0.127, 0, 0.8995], ["Th", "4i", 0.3481, 0, 0.7982], ["Sn", "4i", 0.3882, 0, 0.3341], ["N", "4i", 0.0633, 0, 0.1986], ["N", "4i", 0.3072, 0, 0.5941], ["N", "4i", 0.3306, 0, 0.9843]], "relaxed_in": "r²SCAN", "starting_structure": "a calculated one from the Alexandria database"}, "ground_state": {"method": "r²SCAN", "program": "our DFT code", "energy_above_hull_meV_per_atom": 0, "magnetic_order": "ferromagnetic", "kind_of_order_is_decided_in_this_method": false}, "notes_on_the_results": {"notes": ["The remaining notes are on the crystal's structure and ground state.", "The magnetic order is undecided, since a rougher run with opposed spins, which are slight within the atomic spheres, ended near or below parallel spins and wasn't followed up. DFT often gives a metal weak moments that the real one lacks, so this one's may not be real."]}, "run_times": {"this_property": ["Our DFT code, r²SCAN single point with Bader charges (14 atoms, 320 k-points, spin-polarised): 63 s on 16 vCPUs (Intel Xeon)."]}}